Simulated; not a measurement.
{"formula": "SrMg2Ti2O7", "space_group": "Imm2", "property": "band gap", "method": {"name": "HSE06, without phonons or spin–orbit coupling, but for the values that name the coupling", "program": "dft", "known_error": "In our tests on 25 oxides of early transition metals to which it gave 2 to 4 eV, HSE06 missed the measured gap, mostly an edge of absorption, by 0.4 eV on average, and was usually too wide."}, "notes": ["HSE06's band edges were sought on its k-mesh, at points where the ground state's bands lie at or near their edges, and where its own levels pointed to a narrower gap. So a place that symmetry doesn't fix is usually taken from those bands, and is only rough.", "Coordinates of k are in the reciprocal axes of the conventional cell."], "structure": {"cell": {"a": 3.959, "b": 16.518, "c": 4.071}, "sites": [["Sr", "2a", 0, 0, 0], ["Mg", "4d", 0, 0.2502, 0.4616], ["Ti", "4d", 0, 0.3859, 1.0019], ["O", "2b", 0, 0.5, 0.9427], ["O", "4d", 0, 0.1177, 0.459], ["O", "4d", 0, 0.2671, 0.9584], ["O", "4d", 0, 0.3834, 0.4473]], "relaxed_in": "r²SCAN", "starting_structure": "a calculated one from the Alexandria database"}, "values": {"band_gap_eV": 3.77, "gap_type": "indirect", "valence_top_at": "zone-boundary point k = (0.5, 0, 0.5)", "conduction_bottom_at": "zone-boundary point k = (0, 1, 0)", "least_direct_gap_eV": 4.57, "least_direct_gap_at": "near k = (0.05, 0.06, 0)", "band_gap_with_spin_orbit_eV": 3.77}, "ground_state": {"method": "r²SCAN", "program": "dft", "energy_above_hull_meV_per_atom": 39, "band_gap_eV": 2.62, "magnetic_order": "none"}, "notes_on_the_results": {"notes": ["Spin–orbit coupling doesn't change the gap in r²SCAN on this structure, and so is taken not to change HSE06's."]}, "run_times": {"this_property": ["HSE06 single point with band energies (12 atoms, 64 k-points, bands at 3 k-points): 15 s on 16 vCPUs (AMD EPYC).", "r²SCAN+SOC single point with band energies (12 atoms, 64 k-points, with a search for the band edges over many further k-points): 24 s on 16 vCPUs (AMD EPYC).", "Together these used 10 vCPU-minutes.", "Of these, the runs added for a study of the band edges with spin–orbit coupling (methods run: r²SCAN+SOC) used 6.4 vCPU-minutes.", "A calculation may also rest on runs that weren't added for it."]}}